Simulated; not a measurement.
{"film": "amorphous In₂O₃", "defect": "one added H", "method": "Plane-wave PAW DFT in VASP 6.6.1, with the potentials In_d, Ga_d_GW, Zn, O and H, at 450 eV, in a periodic amorphous cell of about 72 metal atoms, made self-consistent at the one k-point (¼, ¼, ¼). Each run begins with a rough one in PBEsol, which in a charged cell gives a BRMIX warning, as it starts from neutral atoms. Every run is a single point at a structure that r²SCAN relaxed in our DFT code, in a cell that a learned potential had quenched. A defect's structure is a minimum from a search about one site. It needn't be the lowest there, nor its charge the stable one. The cell has one defect for about 100 O, and a uniform background cancels any charge. Its O are matched to the perfect film's by the least movement, which also names any vacant site, and a distance from the defect is from the nearest of that site and its H. r²SCAN and LAK are meta-GGAs, and HSE06 is a screened hybrid. A quadrupole coupling, as NMR sees it, is C_Q = eQV_zz/h, where V_zz is the largest principal value in size of the electric field gradient at the nucleus, with the atoms at rest and no spin. η is that tensor's asymmetry, from 0 to 1, and near 1 the sign of C_Q means little. Q is 2.85783 for ²H, −25.58 for ¹⁷O, 772 for ¹¹⁵In, 107 for ⁷¹Ga and 122 for ⁶⁷Zn, in mb (Pyykkö, Mol. Phys. 116, 1328, 2018), the last good to 8%. The cores are frozen, so their polarisation is left out. The atoms described are any H, any hydroxyl's O, the nearest metal to any H on metal and, where electrons are trapped, the nearby metal or pair of metals whose spheres gain most s electrons in r²SCAN. Beside an H, those must also match the metals that hold the electrons in our DFT code. If that leaves no O or no metal, the most changed one is added, which is that within 4 Å whose 1s level the defect moves most, up or down. In, Ga and Zn count as bonded to O within 2.65, 2.35 and 2.5 Å, and to H within 2.45, 2.2 and 2.25, and H to O within 1.3.", "film's_making": "The film is modelled by 7 cubic, periodic and stoichiometric cells of 180 atoms, with no surface and no hydrogen of their own. A learned potential cooled each from a melt, at 30 K/ps from 1,900 to 700 K, at no pressure. Most compositions were cooled more slowly, but those like this one then tend to crystallise. 5 more of this film's cells were dropped for beginning to crystallise. r²SCAN relaxed the cells to zero pressure, though a cube keeps a shear stress of about 1 GPa, and aged them: it put a vacancy (neutral, and +2) or a proton at each O, or a hydride beside each metal atom, relaxed, undid that and relaxed again, and kept any form that was over 0.04 eV lower with no O–O or metal–metal bond. A wider search can still find lower ones. A sputtered or ALD film isn't made so, and its structure may differ.", "known_errors": "Against PySCF's r²SCAN with all electrons in 11 small molecules, the gradients at In, Ga and Zn were on average 10 to 12% too small with the usual potentials, and 2 to 4% with semicore ones, which free the next s and p shells. With either they were about 4% too small at O, and 3% too large at H. In four cells of amorphous InGaZnO₄, semicore potentials raised In's by 10%, Ga's by 9% and Zn's by 4%. No value here is corrected for that. In five defects' cells with the usual potentials, a cutoff of 600 eV or four k-points moved an element's in r²SCAN by under 1% on average. No larger cell was tried, and no second code has repeated a film.", "lab_check": "Against seven measured couplings of Zn, Ga and O in crystalline oxides and hydroxides, r²SCAN's median miss was 20%, which misses our bar of 15%, LAK's 20% and HSE06's 18%. r²SCAN's were 20 to 26% too small at three Ga, 43% at the one Zn, and up to 17% too large at three O. With semicore potentials, which we tried afterwards, its median miss was 18%. We found none at In or H, or in a film.", "series": "Quadrupole couplings: added H atoms in amorphous In₂O₃", "cell": {"name": "cell 6, site 127", "atoms_with_no_defect": "In72 O108", "side_Å": 13.45, "film's_density_g/cm³": 6.77}, "charge": "−1", "hydrogen_is": "H on metal", "atoms_within_4_Å_of_the_defect_or_described_below,_by_their_numbers_in_this_cell,_xyz_in_Å": "H 180: 0.00 0.00 0.00; In 24: -0.77 -0.09 1.74; In 49: 0.93 0.62 -1.71; O 147: -0.80 -0.19 -2.44; O 136: -0.25 -2.17 1.48; O 152: 2.46 0.94 -0.23; O 87: -1.78 1.78 1.16; In 6: -1.80 -1.67 -1.31; O 155: 0.86 0.95 2.60; O 171: 0.43 2.79 -0.90; In 20: 1.60 2.31 1.11; O 160: -0.07 -2.67 -1.43; O 80: -2.92 -0.99 0.41; In 55: 1.13 -3.10 0.15; O 89: 2.36 -0.66 -2.55; In 2: -3.55 1.12 0.18; O 77: 2.80 -2.27 1.09; In 63: 3.81 -0.46 0.55; O 164: -2.91 2.05 -1.65; O 84: -2.18 -0.21 3.29", "about_this_form": ["This form came from a search for H on metal, which usually isn't the lowest at this charge: in r²SCAN a hydroxyl beside a metal–metal bond is often lower."], "nuclei": [{"nucleus": "²H of atom 180", "is": "an H on metal", "neighbours_(and_how_many_O_each_metal_has)": "In at 1.90 Å (4 O), In at 2.04 Å (5 O); nearest O at 2.57 and 2.64 Å", "C_Q_MHz": {"r²SCAN": 0.055, "LAK": 0.058, "HSE06": 0.057}, "η": {"r²SCAN": 0.14, "LAK": 0.15, "HSE06": 0.14}}, {"nucleus": "¹⁷O of atom 136", "is": "the most changed O within 4 Å", "neighbours_(and_how_many_O_each_metal_has)": "In at 2.12 Å (5 O), In at 2.13 Å (5 O), In at 2.16 Å (4 O)", "from_the_defect_Å": 2.64, "in_the_perfect_film": "In at 2.14 Å (4 O), In at 2.21 Å (5 O), In at 2.39 Å (6 O), In at 2.41 Å (6 O)", "moved_from_there_Å": 0.47, "in_the_perfect_film_in_r²SCAN": {"C_Q_MHz": -3.9, "η": 0.22}, "C_Q_MHz": {"r²SCAN": 4.39, "LAK": 3.97, "HSE06": 4.69}, "η": {"r²SCAN": 0.79, "LAK": 0.82, "HSE06": 0.77}}, {"nucleus": "¹¹⁵In of atom 24", "is": "the nearest metal to an H on metal", "neighbours": "O at 2.10, 2.12, 2.16 and 2.21 Å; H at 1.90 Å; nearest metal In at 3.28 Å", "from_the_defect_Å": 1.9, "in_the_perfect_film": "O at 2.06, 2.07, 2.11 and 2.14 Å; nearest metal In at 3.27 Å", "moved_from_there_Å": 0.28, "in_the_perfect_film_in_r²SCAN": {"C_Q_MHz": 237, "η": 0.34}, "C_Q_MHz": {"r²SCAN": -172, "LAK": -172, "HSE06": 179}, "η": {"r²SCAN": 0.98, "LAK": 0.99, "HSE06": 0.99}}], "other_atoms_within_4_Å": {"columns": "the atom (and its neighbours), its distance from the defect in Å, C_Q in MHz in the perfect film in r²SCAN, the same here in r²SCAN, LAK and HSE06, and η here in r²SCAN", "rows": ["In 49 (5 O and 1 H, was 6 O) 2.04 -304 -212 -209 -224 0.83", "O 147 (In3) 2.57 4.34 4.03 3.56 4.36 0.80", "O 152 (In4) 2.65 2.87 2.49 2.37 2.60 0.12", "O 87 (In3) 2.77 4.51 4.58 4.25 4.80 0.74", "In 6 (5 O, was 6 O) 2.78 288 338 334 353 0.72", "O 155 (In3) 2.90 5.78 5.39 4.94 5.74 0.52", "O 171 (In4) 2.96 2.38 2.86 2.66 3.05 0.33", "In 20 (6 O) 3.02 -346 -265 -264 -278 0.65", "O 160 (In3) 3.03 4.63 5.36 4.94 5.66 0.28", "O 80 (In4) 3.11 -1.84 -2.18 -2.07 -2.27 0.85", "In 55 (5 O) 3.30 -181 203 200 214 0.62", "O 89 (In3) 3.53 5.15 5.02 4.64 5.35 0.55", "In 2 (6 O, was 5 O) 3.72 -303 177 175 186 0.74", "O 77 (In4) 3.77 2.28 1.99 1.84 2.10 0.61", "In 63 (5 O) 3.87 -124 -149 -147 -158 0.90", "O 164 (In4) 3.93 2.21 -1.94 -1.88 -1.98 0.76", "O 84 (In3) 3.95 4.97 4.45 4.16 4.61 0.78"]}, "run_times": ["r²SCAN ground state, with core levels and field gradients, in VASP, 2 runs (180 to 181 atoms): 550 to 642 s each on 16 vCPUs (AMD EPYC).", "LAK ground state, with core levels and field gradients, in VASP (181 atoms): 715 s on 16 vCPUs (AMD EPYC).", "HSE06 ground state, with core levels and field gradients, in VASP (181 atoms): 3,190 s on 16 vCPUs (AMD EPYC)."]}